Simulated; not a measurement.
{"material": "AlN with In on 33.3% of the cation sites, as a (0001) film at -2% biaxial strain", "wanted": "its permittivity, stiffness and piezoelectric constants", "series": ["AlN with 16 X on cation sites, in a cell of 48 formula units, as a film at -2% strain: the element X changes", "AlN with n In on cation sites, in a cell of 48 formula units, as a film at -2% strain: the number n changes", "AlN with 16 In on cation sites, in a cell of 48 formula units, as a film: the strain changes"], "method": "Plane-wave PAW DFT in our DFT code, at 0 K, in a neutral periodic cell of 48 formula units, Al32In16N48, with a smooth cutoff centred at 570 eV (510 in HSE06). Structures were searched with the learned potential PET-MAD, and relaxed on the forces of r²SCAN+rVV10. The cations are in one fixed quasi-random arrangement. The film is a bulk cell with no surfaces, whose plane is held at this strain from the same composition's stress-free wurtzite phase (positive is tensile). Its height is free. Values in r²SCAN, PBEsol and LDA are each relaxed again in that functional, on its own lattice. Gaps are between the last filled and the first empty level on four k-points that include Γ, after a search for lower electronic states, and HSE06's are on the r²SCAN+rVV10 structures. Optical permittivities and Born charges are by perturbation theory, on k-points that our DFT code refines. The ions' harmonic response, the stiffness and the Berry phases are by finite differences on the k-point (¼, ¼, ¼).", "definitions": "Permittivities are relative and at fixed strain, stiffnesses are at fixed field, and piezoelectric constants are the proper ones. All are those of one domain, with no part from moving walls, hopping defects or a change of phase. Axis 3 is c, from a cation to the anion that it bonds along c, and the tensors are averaged about it. d33f = e33/C33 and e31f = e31 − e33·C13/C33 are a clamped film's, kt² = e33²/(e33² + ε₀·ε33·C33), and the sound speed is the longitudinal one at open circuit. Stiffnesses are the slopes of the stress in the strained state, and C13 is that of σ3. The effective polar frequency is that at which one vibration with all the Born charges' strength would give the ions' part of the permittivity. The shifts are means along axis 3, for a field or a strain along it, and linearity is tested only there. Coordinations are Hoppe's effective ones.", "known_errors": ["Mean errors of r²SCAN+rVV10 against measurements at room temperature, with marks that were set beforehand: undoped wurtzites' stiffness, 5% on 15 values (mark 10%); undoped wurtzites' piezoelectric constants, 17% on 6 values (mark 20%); undoped wurtzites' static permittivity, 8% on 5 values (mark 15%); AlScN's stiffness, 5% on 14 values (mark 10%) and 8% on 6 changes with doping (mark 50%); AlScN's piezoelectric constants e, 10% on 11 values (mark 20%) and 22% on 2 changes with doping (mark 50%); AlScN's piezoelectric constants d, 13% on 7 values (mark 30%); d33 in wurtzite alloys other than AlScN, 57% on 4 values (mark 30%), which misses; their gain in d33, 37% on 6 changes with doping (mark 50%); AlN alloys' coupling, 36% on 7 values (mark 30%) and 65% on 2 changes with doping (mark 50%), which misses; AlN alloys' sound speed, 6% on 5 values (mark 7%) and 20% on 3 changes with doping (mark 50%); AlN alloys' static permittivity, 19% on 8 values (mark 20%); wurtzites' optical permittivity, 12% on 11 values (mark 10%) and 37% on 5 changes with doping (mark 50%), which misses.", "For AlN and its alloys alone, the sizes were off by these amounts: static permittivity −35 to +15% (9 values); constants e −13 to +24% (14 values); constants d −22 to +28% (9 values); coupling −4 to +94% (7 values); stiffness −16 to +14% (19 values); optical permittivity −6 to −3% (3 values).", "Most alloys' measured values are films' or resonators', and laboratories differ by up to about half, so that error may not all be the method's. Strained films, GaN's piezoelectric constants and hosts other than AlN, GaN and ZnO weren't checked against measurements.", "Against denser k-meshes, in three alloys, the semilocal permittivities, stiffnesses and e33 moved by 0.2% at most, and the shears' e by under 2%.", "In 8 polar cells VASP, along our DFT code's patterns of shifts, differed on average by 12.6% in the ions' part of ε33, 1.2% in e33 and 0.3% in C33.", "In 12 nitride alloys, the standard deviation between two or three quasi-random arrangements was 0 to 8% in e33, 1 to 12% in d33f and 0 to 5% in ε33."], "phases": {"wurtzite": {"static_permittivity_33": {"r²SCAN+rVV10": 10.05, "r²SCAN": 10.12, "PBEsol": 10.72, "LDA": 10.36}, "static_permittivity_11": {"r²SCAN+rVV10": 8.74, "r²SCAN": 8.76, "PBEsol": 9.34, "LDA": 9.07}, "optical_permittivity_33": {"r²SCAN+rVV10": 5.24, "r²SCAN": 5.22, "PBEsol": 5.74, "LDA": 5.59}, "optical_permittivity_11": {"r²SCAN+rVV10": 4.94, "r²SCAN": 4.92, "PBEsol": 5.4, "LDA": 5.26}, "e33_C_per_m2": {"r²SCAN+rVV10": 1.0, "r²SCAN": 0.95, "PBEsol": 0.99, "LDA": 1.05}, "e31_C_per_m2": {"r²SCAN+rVV10": -0.72, "r²SCAN": -0.7, "PBEsol": -0.73, "LDA": -0.75}, "e15_C_per_m2": {"r²SCAN+rVV10": -0.52, "r²SCAN": -0.5, "PBEsol": -0.52, "LDA": -0.55}, "d33f_pm_per_V": {"r²SCAN+rVV10": 2.64, "r²SCAN": 2.53, "PBEsol": 2.77, "LDA": 2.77}, "e31f_C_per_m2": {"r²SCAN+rVV10": -1.01, "r²SCAN": -0.97, "PBEsol": -1.02, "LDA": -1.07}, "thickness_coupling_kt2_percent": {"r²SCAN+rVV10": 2.9, "r²SCAN": 2.6, "PBEsol": 2.8, "LDA": 3.1}, "C33_GPa": {"r²SCAN+rVV10": 379, "r²SCAN": 376, "PBEsol": 359, "LDA": 379}, "C11_GPa": {"r²SCAN+rVV10": 355, "r²SCAN": 354, "PBEsol": 333, "LDA": 349}, "C12_GPa": {"r²SCAN+rVV10": 155, "r²SCAN": 152, "PBEsol": 148, "LDA": 156}, "C13_GPa": {"r²SCAN+rVV10": 111, "r²SCAN": 108, "PBEsol": 107, "LDA": 114}, "C44_GPa": {"r²SCAN+rVV10": 83, "r²SCAN": 84, "PBEsol": 76, "LDA": 79}, "sound_speed_along_c_km_per_s": {"r²SCAN+rVV10": 8.79, "r²SCAN": 8.77, "PBEsol": 8.57, "LDA": 8.71}, "gap_eV": {"r²SCAN+rVV10": 2.46, "r²SCAN": 2.47, "PBEsol": 1.98, "LDA": 2.14, "HSE06": 3.25}, "lattice_constants_A": {"r²SCAN+rVV10": [3.177, 5.29], "r²SCAN": [3.182, 5.298], "PBEsol": [3.181, 5.302], "LDA": [3.155, 5.262]}, "what_explains_them_in_r²SCAN+rVV10": {"c_over_a": 1.665, "mean_u": 0.3736, "least_and_most_buckling_of_a_column_A": [0.5, 0.79], "volume_per_cation_site_A3": 23.12, "density_g_per_cm3": 5.048, "by_element": {"Al": {"coordination": 4.0, "bond_A": 1.89, "bader_charge_e": 2.5, "born_charge_11_33_e": [2.57, 2.7], "shift_against_N_pm_per_MV_per_cm": 0.2, "shift_against_N_pm_per_percent_of_strain": 0.59}, "In": {"coordination": 4.0, "bond_A": 2.109, "bader_charge_e": 1.55, "born_charge_11_33_e": [2.69, 2.85], "shift_against_N_pm_per_MV_per_cm": 0.27, "shift_against_N_pm_per_percent_of_strain": 1.4}, "N": {"coordination": 3.7, "bond_A": 1.932, "bader_charge_e": -2.18, "born_charge_11_33_e": [-2.61, -2.75]}}, "mean_stress_in_the_plane_GPa": -8.4, "effective_polar_frequency_11_33_per_cm": [612, 575], "ions'_part_of_the_permittivity_33": {"linear": 4.81, "between fields of ±1 MV/cm": 4.81}, "with_the_ions_clamped": {"e33_C_per_m2": -0.68, "C33_GPa": 459}, "ions'_part_of_e33_C_per_m2": {"linear": 1.68, "between strains of ±0.5%": 1.68}}}}, "changes": {"from": "AlN with In on 33.3% of the cation sites, as a (0001) film at 0% biaxial strain", "the wurtzite phase's static permittivity along c": {"r²SCAN+rVV10": -0.38, "r²SCAN": -0.37, "PBEsol": -0.42, "LDA": -0.39, "methods_agree_on_the_sign": "yes"}, "the wurtzite phase's e33, in C/m²": {"r²SCAN+rVV10": -0.31, "r²SCAN": -0.31, "PBEsol": -0.31, "LDA": -0.3, "methods_agree_on_the_sign": "yes"}, "the wurtzite phase's d33 with its plane clamped, in pm/V": {"r²SCAN+rVV10": -1.29, "r²SCAN": -1.26, "PBEsol": -1.37, "LDA": -1.31, "methods_agree_on_the_sign": "yes"}, "the wurtzite phase's thickness coupling kt², in %": {"r²SCAN+rVV10": -2.4, "r²SCAN": -2.3, "PBEsol": -2.4, "LDA": -2.4, "methods_agree_on_the_sign": "yes"}, "the wurtzite phase's C33, in GPa": {"r²SCAN+rVV10": 46, "r²SCAN": 45, "PBEsol": 45, "LDA": 47, "methods_agree_on_the_sign": "yes"}}, "r²SCAN+rVV10_structure_of_the_wurtzite_phase": {"cell_A": [[9.531, 0.0, 0.0], [0.0, 11.005, 0.0], [0.0, 0.0, 10.579]], "fractional_positions": {"Al": "0.9978 0.0098 0.9956; 0.1628 0.2464 0.9987; 0.9968 0.1606 0.2451; 0.9934 0.0079 0.4991; 0.1553 0.2510 0.5002; 0.9944 0.1676 0.7477; 0.1578 0.4127 0.7504; 0.9953 0.6736 0.2611; 0.1587 0.9258 0.2526; 0.9910 0.4983 0.5100; 0.9922 0.6665 0.7431; 0.1568 0.9208 0.7499; 0.3310 0.1673 0.2564; 0.5059 0.4111 0.2502; 0.5093 0.2502 0.4887; 0.3348 0.4947 0.0014; 0.5041 0.7451 0.9943; 0.5063 0.9204 0.2562; 0.5129 0.7527 0.5055; 0.5080 0.9133 0.7437; 0.8319 0.2470 0.9901; 0.6715 0.1624 0.2573; 0.6742 0.9992 0.4987; 0.8334 0.2477 0.5031; 0.6734 0.1622 0.7384; 0.8326 0.4138 0.7446; 0.6636 0.4999 0.9935; 0.8385 0.9222 0.2576; 0.6733 0.5008 0.5052; 0.8317 0.7520 0.5041; 0.6738 0.6689 0.7449; 0.8378 0.9197 0.7404", "In": "0.1633 0.4105 0.2520; 0.9955 0.4922 0.9938; 0.1578 0.7539 0.0045; 0.1600 0.7554 0.4997; 0.3359 0.9936 0.0079; 0.5059 0.2522 0.0108; 0.3375 0.0029 0.4958; 0.3309 0.1656 0.7455; 0.5075 0.4127 0.7497; 0.3388 0.6707 0.2441; 0.3366 0.4945 0.4992; 0.3336 0.6720 0.7562; 0.6695 0.9990 0.0020; 0.8302 0.4104 0.2563; 0.8300 0.7546 0.9992; 0.6666 0.6680 0.2551", "N": "0.9969 0.0012 0.1814; 0.1637 0.2303 0.1803; 0.9941 0.1689 0.4313; 0.1447 0.4123 0.4501; 0.9992 0.0066 0.6808; 0.1466 0.2544 0.6801; 0.9987 0.1722 0.9322; 0.1810 0.4051 0.9333; 0.9964 0.5201 0.1911; 0.1503 0.7625 0.2070; 0.9805 0.6564 0.4397; 0.1467 0.9332 0.4275; 0.9967 0.4997 0.6919; 0.1470 0.7595 0.6992; 0.9955 0.6629 0.9158; 0.1500 0.9299 0.9273; 0.3354 0.0000 0.2135; 0.5034 0.2431 0.2121; 0.3297 0.1898 0.4360; 0.5239 0.4127 0.4305; 0.3331 0.9786 0.6961; 0.5174 0.2382 0.6666; 0.3233 0.1719 0.9439; 0.4991 0.4291 0.9454; 0.3483 0.4872 0.1814; 0.5069 0.7734 0.1696; 0.3528 0.6782 0.4453; 0.5215 0.9098 0.4343; 0.3166 0.4909 0.6958; 0.5183 0.7543 0.6824; 0.3420 0.6586 0.9583; 0.5032 0.8987 0.9207; 0.6707 0.0008 0.2052; 0.8318 0.2325 0.1753; 0.6735 0.1632 0.4378; 0.8316 0.4123 0.4575; 0.6704 0.9984 0.6817; 0.8340 0.2488 0.6842; 0.6769 0.1714 0.9170; 0.8128 0.4059 0.9265; 0.6543 0.4930 0.1723; 0.8464 0.7636 0.1998; 0.6706 0.6648 0.4554; 0.8369 0.9168 0.4410; 0.6837 0.5089 0.6823; 0.8341 0.7547 0.6852; 0.6559 0.6581 0.9264; 0.8505 0.9284 0.9183"}}, "run_times": ["one phase's search with PET-MAD, and its r²SCAN+rVV10 relaxations in our DFT code (96 atoms): 189 s on 4 vCPUs (AMD EPYC).", "one phase's search with PET-MAD, and its r²SCAN+rVV10 relaxations in our DFT code (96 atoms): 113 s on 8 vCPUs (AMD EPYC).", "one phase's r²SCAN+rVV10 relaxations in our DFT code as a clamped film, with starts and steps from PET-MAD (96 atoms): 168 s on 8 vCPUs (AMD EPYC).", "r²SCAN+rVV10 relaxations and responses to fields and strains, for 1 phase, in our DFT code (96 atoms): 50 s on one H200.", "the phases relaxed again in r²SCAN, in our DFT code, with steps from PET-MAD (96 atoms): 69 s on 8 vCPUs (AMD EPYC).", "r²SCAN relaxations and responses to fields and strains, for 1 phase, in our DFT code (96 atoms): 32 s on one H200.", "the phases relaxed again in PBEsol, in our DFT code, with steps from PET-MAD (96 atoms): 75 s on 8 vCPUs (AMD EPYC).", "PBEsol relaxations and responses to fields and strains, for 1 phase, in our DFT code (96 atoms): 35 s on one H200.", "the phases relaxed again in LDA, in our DFT code, with steps from PET-MAD (96 atoms): 82 s on 8 vCPUs (AMD EPYC).", "LDA relaxations and responses to fields and strains, for 1 phase, in our DFT code (96 atoms): 27 s on one H200.", "HSE06 single points in our DFT code, with a search for lower electronic states (96 atoms): 10 s on one H200."]}